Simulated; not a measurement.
{"formula": "Ca2MgAs2", "space_group": "Cmc2_1", "property": "Seebeck coefficient against doping and temperature", "of": {"carriers": "holes"}, "method": {"name": "Boltzmann equation at a constant relaxation time, on r²SCAN's bands with spin–orbit coupling and without rVV10", "program": "The DFT code and BoltzTraP2 26.3.1", "known_error": "In our only tests with gaps over 1 eV in r²SCAN, on three oxides and TiCoSb, whose gaps reach 2.2 eV, it fell short of all 14 measured coefficients, typically by a third. Our checks add no k-points between the lines that a note describes, so a value can occasionally be off by several times what they show, above all where many bands cross near an edge, as in a supercell."}, "notes": ["Each mass is that of one parabolic band with as many holes and the same conductivity or Seebeck coefficient.", "The values without an axis are for grains of all orientations side by side.", "While one sign of carrier conducts, the coefficient depends on how the relaxation time changes with energy, and not on its length. The second set of values has scattering in proportion to the density of states, which in doped crystals missed measurements by more, nearly always falling short, and sometimes had the wrong sign.", "Doping only moves the Fermi level in the static crystal's bands, which is crude at 10²¹ per cm³. Phonon drag and polarons are left out, and whether the crystal can be so doped or so heated isn't calculated.", "The remaining notes are on the crystal's structure and ground state.", "The gap in r²SCAN+rVV10 is typically 20 to 30% too narrow, by our tests."], "structure": {"cell": {"a": 4.284, "b": 16.198, "c": 7.205}, "sites": [["Ca", "4a", 0, 0.0345, 0], ["Ca", "4a", 0, 0.2013, 0.3364], ["Mg", "4a", 0, 0.4022, 0.157], ["As", "4a", 0, 0.1767, 0.7513], ["As", "4a", 0, 0.4383, 0.7918]], "relaxed_in": "r²SCAN+rVV10", "starting_structure": "a calculated one, made by putting other elements into a structure from the Materials Project or the Crystallography Open Database and relaxing it with the learned potential PET-OMat"}, "values": {"net_doping_per_cm3": [1e+18, 1e+19, 1e+20, 1e+21], "seebeck_coefficient_microvolt_per_K": {"300 K": [481, 289, 131, 48], "600 K": [600, 403, 220, 92], "900 K": [672, 475, 284, 128]}, "seebeck_coefficient_with_scattering_by_density_of_states_microvolt_per_K": {"300 K": [405, 214, 70, 10], "600 K": [513, 317, 138, 28], "900 K": [579, 382, 193, 52]}, "seebeck_coefficient_by_axis_microvolt_per_K": {"a": {"300 K": [502, 310, 141, 53], "600 K": [617, 420, 233, 103], "900 K": [690, 492, 300, 144]}, "b": {"300 K": [null, null, 130, 43], "600 K": [598, 401, 215, 90], "900 K": [669, 471, 280, 131]}, "c": {"300 K": [462, 271, 123, 47], "600 K": [589, 393, 213, 82], "900 K": [659, 462, 271, 110]}}, "conductivity_over_relaxation_time_1e18_per_ohm_m_s": {"300 K": [0.036, 0.36, 3.2, 22], "600 K": [0.03, 0.3, 2.8, 21], "900 K": [0.025, 0.25, 2.4, 20]}, "conductivity_over_relaxation_time_by_axis_1e18_per_ohm_m_s": {"a": {"300 K": [0.028, 0.28, 2.8, 22], "600 K": [0.027, 0.26, 2.6, 22], "900 K": [0.024, 0.24, 2.4, 21]}, "b": {"300 K": [null, null, 3.3, 20], "600 K": [0.03, 0.29, 2.8, 19], "900 K": [0.025, 0.24, 2.4, 18]}, "c": {"300 K": [0.046, 0.44, 3.5, 24], "600 K": [0.034, 0.33, 3.0, 22], "900 K": [0.027, 0.27, 2.6, 19]}}, "undoped_seebeck_coefficient_microvolt_per_K": {"900 K": -401}, "undoped_seebeck_coefficient_with_scattering_by_density_of_states_microvolt_per_K": {"900 K": -728}, "undoped_seebeck_coefficient_by_axis_microvolt_per_K": {"a": {"900 K": -695}, "b": {"900 K": null}, "c": {"900 K": 62}}, "undoped_conductivity_over_relaxation_time_1e18_per_ohm_m_s": {"900 K": 0.00042}, "undoped_conductivity_over_relaxation_time_by_axis_1e18_per_ohm_m_s": {"a": {"900 K": 0.00078}, "b": {"900 K": 0.00023}, "c": {"900 K": 0.00026}}, "undoped_carriers_of_each_sign_per_cm3": {"900 K": 4900000000000000.0}, "fermi_level_below_the_valence_band_top_eV": {"300 K": [-0.08, -0.01, 0.07, 0.26], "600 K": [-0.22, -0.1, 0.03, 0.24], "900 K": [-0.4, -0.22, -0.03, 0.21]}, "conductivity_mass_in_electron_masses": {"300 K": [0.77, 0.79, 0.88, 1.3], "600 K": [0.94, 0.95, 1.0, 1.3], "900 K": [1.1, 1.1, 1.2, 1.4]}, "seebeck_mass_in_electron_masses": {"300 K": [0.91, 0.93, 1.1, 1.6], "600 K": [1.1, 1.2, 1.2, 1.6], "900 K": [1.3, 1.3, 1.4, 1.6]}, "highest_power_factor_over_relaxation_time_1e10_W_per_m_K2_s": {"300 K": 5.5, "600 K": 18, "900 K": 32}, "doping_at_that_power_factor_per_cm3": {"300 K": 1e+20, "600 K": 9e+20, "900 K": 1e+21}, "seebeck_coefficient_at_that_power_factor_microvolt_per_K": {"300 K": 118, "600 K": 98, "900 K": 130}, "with_a_coefficient_of_at_least_100_microvolt_per_K": {"highest_power_factor_over_relaxation_time_1e10_W_per_m_K2_s": {"600 K": 18}, "doping_at_that_power_factor_per_cm3": {"600 K": 8e+20}, "seebeck_coefficient_at_that_power_factor_microvolt_per_K": {"600 K": 101}}, "gap_of_these_bands_eV": 1.54}, "ground_state": {"method": "r²SCAN+rVV10", "program": "dft", "energy_above_hull_meV_per_atom": 0, "magnetic_order": "none"}, "notes_on_the_results": {"notes": ["The bands have a gap of 1.54 eV, against a gap of 1.62 eV without spin–orbit coupling.", "Within 0.3 eV of their top, the valence bands have maxima at Γ (one valley), at Γ (one valley, 0.05 eV lower) and at Γ (one valley, 0.27 eV lower).", "The sums count the calculated bands' states within 1.2 eV of the band edges, with BoltzTraP2's limit on the Fermi function's argument (fd._FD_XMAX) set to 60. For the second set, our script finds the mean squared velocity at each energy in bins of 0.005 meV, on up to eight randomly shifted k-meshes.", "BoltzTraP2 interpolated the bands from 380 k-points that symmetry leaves distinct, and misses further points near the edges by about 2 meV. The crystal's lattice planes lie up to 8.1 Å apart, so each k-point near a band edge was put on a line of 12 across the zone, at right angles to those planes. As a check, the sums were repeated with lines of half as many, and with a Fourier series that is smoother from one line to the next, each time with other random shifts. That changes the given tables of Seebeck coefficients and conductivities by 5% or less, with a coefficient's size taken as at least 86 μV/K and at most 500. Any that it changes by over 5%, or doesn't give, is null, as is an axis's coefficient wherever its conductivity is. So is any mass or power factor that rests on one, or itself changes by over 10%, or whose best doping isn't settled.", "The undoped values hang on the gap, and the coefficient above all on the assumption that electrons and holes have the same relaxation time. At 900 K they hold only for a perfect crystal, since a real one's defects can outnumber so few carriers. At 300 and 600 K so few carriers cross the gap that they aren't given.", "The highest power factor is sought among the dopings of 10¹⁷ to 10²¹ per cm³ that give the coefficient the carriers' own sign, and leave the Fermi level within 0.5 eV of the gap. At 600 K its coefficient is under 100 μV/K in size, so the carriers' own conduction of heat would leave a poor thermoelectric."]}, "run_times": {"this_property": ["r²SCAN single point, 2 runs (10 atoms): 10 s (48 k-points) and 23 s (162 k-points) on 4 vCPUs (AMD EPYC).", "r²SCAN single point with band energies, 4 runs (10 atoms, 48 k-points): from 9 s (bands at 7 k-points) to 32 s (bands at 67 k-points) on 4 vCPUs (AMD EPYC), summing to 66 s.", "r²SCAN+SOC single point with band energies, 3 runs (10 atoms, 48 k-points): from 30 s (bands at 86 k-points) to 57 s (bands at 76 k-points) on 16 vCPUs, summing to 2.0 min.", "r²SCAN+SOC single point with band energies (10 atoms, 48 k-points, bands at 216 k-points): 3.8 min on 16 vCPUs (Intel Xeon).", "BoltzTraP2, band interpolation and Boltzmann transport, 3 runs (10 atoms, 22 bands): from 18 s (380 irreducible k-points) to 20 s (278 irreducible k-points) on 4 vCPUs (AMD EPYC), summing to 56 s.", "BoltzTraP2, band interpolation and search for valleys (10 atoms, 22 bands, 170 irreducible k-points): 4 s on 4 vCPUs (AMD EPYC).", "Together these used 1.7 vCPU-hours."]}}